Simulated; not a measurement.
{"formula": "MnFe2Ni", "space_group": "I4/mmm", "property": "optical response and colour of a metal", "method": {"name": "r²SCAN", "program": "dft", "known_error": "In our tests on 21 metals, its reflectance near 633 nm missed the measured one by 4 percentage points in the median, but by 19 to 28 in copper, TiN and AuAl₂, and in an earlier test by 38 in VN."}, "notes": ["The spectrum is that of independent particles, without local fields or spin–orbit coupling. The free electrons' damping isn't calculated, but taken as 0.1 eV. The transitions between bands are smeared by 0.1 eV, and their lifetimes, which would smooth peaks and dips, are left out.", "A reflectance is a flat surface's at normal incidence, and the colour is that of its mirror reflection in daylight. They and ε are means over polarisations. The film is free-standing and has that mean ε, and the sunlight is AM1.5G. The sphere is far smaller than the wavelength, and a value for a range is a mean over photon energy.", "These are the figures of the magnetic order that is given, and can change much with that order. The plasma energy and colour can be far off if the moments are false.", "The lowest plasmon is taken as the first energy at which ε₁ rises through zero with an ε₂ under 2, or under 5 if that zero is sharp. The strongest peak of energy loss can lie far higher. Over 8 eV ε₁ often grazes zero, so the plasmon can be many eV wide, and another zero could have counted. Its energy hasn't been tested against measurement.", "The remaining notes are on the crystal's structure and ground state.", "r²SCAN puts the magnetic metals Cr, Fe and Co too low in energy beside many of their compounds, so one that has been made can seem unstable, most of all where that element is among its competing phases.", "r²SCAN can give a metal moments that are too large, or that the real one lacks, and can choose the wrong order."], "values": {"unscreened_plasma_energy_of_free_electrons_eV": 4.42, "least_unscreened_plasma_energy_over_polarisations_eV": 4.09, "polarisation_of_plasmon_and_onset": "across c", "lowest_plasmon_eV": 12.3, "interband_onset_eV": null, "reflectance_percent": {"450 nm": 62, "550 nm": 58, "633 nm": 58, "650 nm": 58}, "permittivity_at_633_nm": {"ε1": 4.3, "ε2": 29}, "interband_ε2": {"0.5 eV": 21, "0.75 eV": 24, "1 eV": 26, "1.25 eV": 34, "1.5 eV": 35, "2 eV": 28, "3 eV": 21, "5 eV": 6.6}, "colour_CIELAB": {"L*": 81, "a*": 2, "b*": -3, "C*": 4}, "sunlight_absorbed_by_an_opaque_piece_percent": 41, "daylight_through_a_10_nm_film_percent": 15, "width_of_hyperbolic_range_eV": 0.0, "absorption_of_a_small_sphere_in_water_um2_per_um3": {"400 to 700 nm": 9.1, "700 to 1350 nm": 3.6}, "mean_interband_ε2_from_800_to_2500_nm": 29}, "structure": {"cell": {"a": 3.52, "c": 7.584}, "sites": [["Mn", "2a", 0, 0, 0], ["Fe", "4d", 0, 0.5, 0.25], ["Ni", "2b", 0, 0, 0.5]], "relaxed_in": "r²SCAN", "starting_structure": "a calculated one from the Alexandria database"}, "ground_state": {"method": "r²SCAN", "program": "dft", "energy_above_hull_meV_per_atom": 146, "magnetic_order": "ferrimagnetic"}, "notes_on_the_results": {"notes": ["The free electrons' plasma energy is 4.42 eV (4.6 across c and 4.1 along c). The plasmon is given for light polarised across c, where the crystal conducts best. That polarisation's ε₁ first rises through zero at 0.74 eV, but with an ε₂ of 29 that is too damped to count as a plasmon. The lowest zero that is sharp, or has little loss, is the plasmon at 12.30 eV.", "Up to 8 eV, the mean ε₂ of the transitions between bands has local peaks of 37 at 1.4 eV and 4.6 at 7.4 eV. For light polarised across c, the ε₂ of the transitions between bands is already over 1 at 0.3 eV, the lowest energy that is looked at, so no onset is given. A clear window, in which it stays under 1 just above the plasmon, is looked for only where the plasmon lies under 5 eV.", "At 633 nm, by axis, ε is −0.69 + 33i across c and 14 + 22i along c. Depending on the polarisation, it reflects 62% across c and 50% along c, a contrast of 12 points.", "The absorption of a small sphere of it in water has no strong, clear peak between 0.5 and 5 eV, but rises to 80 μm² per μm³ by 5 eV. The sphere's plasmon needs ε₁ near −3.5 and a small ε₂.", "From 1.92 eV to 2.46 eV, ε₁ is negative for one polarisation and positive for another. But to count as hyperbolic it has to be larger in size than ε₂ in both, and no such range is 0.05 eV wide. Within that stretch it comes nearest at 2.16 eV, where ε is −1.7 + 28i across c and 14 + 28i along c."]}, "run_times": {"this_property": ["r²SCAN single point with independent-particle optics (4 atoms, 4,500 k-points, 2,250-point k-mesh for the optics, 70 bands, k·p interpolation between the k-points, spin-polarised): 1.8 min on 4 vCPUs (AMD EPYC)."]}}